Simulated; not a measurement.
{"formula": "Ni2Al2Se5", "space_group": "P-3m1", "property": "one free layer's structure and bands, and the energy to peel it off the crystal", "method": {"name": "r²SCAN+rVV10, with HSE06 for the gap that is marked so", "program": "dft", "known_error": "Layers with moments or a Hubbard U are all but untested against measurement, and in our tests of r²SCAN+rVV10 on others its exfoliation energies lay within the wide scatter of measurements for three crystals and 35% under the one measurement for a fourth, the gaps of 11 monolayers were on average a fifth narrower than tunnelling spectra give on a substrate (which itself narrows them), and the ionisation energies of three dichalcogenides were within 0.15 eV of the usual values on a substrate, so that with the narrow gaps their affinities came out 0.4 to 0.6 eV too large, while wide-gap BN's ionisation energy was 1.5 eV too small. Those tests were all without HSE06."}, "notes": ["Here k is in the reciprocal vectors of the layer's cell.", "The layer's values leave out spin–orbit coupling.", "The free layer keeps the order of spins that it has within the crystal, and no other was tried.", "The shortest contact between the crystal's layers is Se–Se.", "The layer was relaxed with about 14 Å of vacuum between its images, keeping its symmetry, and wasn't tested for distortions or unstable vibrations. Its cell is converged to about 0.3% by its stress, with any steps made between relaxations in fixed cells.", "The space group and the ground state are the bulk crystal's, as are the sizes of the errors in the later notes, though their warnings about the method hold for the layer too.", "The remaining notes are on the crystal's structure and ground state.", "r²SCAN's large moments can open a gap in a chalcogenide or pnictide of Fe, Co or Ni that is really a metal, as FeSe is, though a real gap may also be over twice as wide.", "r²SCAN+rVV10 can choose the wrong magnetic order, or give one to a crystal that really has none."], "caution": "Some of these results are doubtful; see the notes after them.", "values": {"exfoliation_energy_meV_per_Å2": 15.9, "exfoliation_energy_meV_per_atom": 21, "layer_band_gap_eV": 0.67, "layer_gap_is_direct": false, "layer_least_direct_gap_eV": 1.19, "layer_valence_top_at": "Γ", "layer_conduction_bottom_at": "a point near k = (0.29, 0.26)", "layer_band_gap_hse06_eV": 1.87, "layer_ionisation_energy_eV": 4.3, "layer_electron_affinity_eV": 3.62, "layer_magnetic_order": "antiferromagnetic", "layer_thickness_between_outermost_nuclei_Å": 12.16, "layer_strain_when_freed_percent": 0.0, "layer_spacing_in_the_crystal_Å": 15.54, "shortest_contact_between_layers_Å": 4.01}, "structure": {"free_layer": {"layer_group_in_its_standard_setting": "p-3m1", "cell": {"a": 3.743, "b": 3.743, "gamma": 120.0}, "columns": ["element", "x", "y", "height_Å", "moment_within_its_sphere_μB"], "atoms": [["Ni", 0.3333, 0.6667, -1.465, -1.28], ["Ni", 0.6667, 0.3333, 1.465, 1.28], ["Al", 0.6667, 0.3333, -4.965, -0.01], ["Al", 0.3333, 0.6667, 4.965, 0.01], ["Se", 0.3333, 0.6667, -6.082, -0.01], ["Se", 0.6667, 0.3333, -2.654, -0.11], ["Se", 0.0, 0.0, 0.0, 0.0], ["Se", 0.3333, 0.6667, 2.654, 0.11], ["Se", 0.6667, 0.3333, 6.082, 0.01]], "relaxed_in": "r²SCAN+rVV10"}, "bulk_crystal": {"cell": {"a": 3.743, "c": 15.539}, "sites": [["Ni", "2d", "1/3", "2/3", 0.0943], ["Al", "2d", "1/3", "2/3", 0.6805], ["Se", "1a", 0, 0, 0], ["Se", "2d", "1/3", "2/3", 0.3914], ["Se", "2d", "1/3", "2/3", 0.8292]], "relaxed_in": "r²SCAN+rVV10", "starting_structure": "a calculated one from the Alexandria database"}}, "ground_state": {"method": "r²SCAN+rVV10", "program": "dft", "energy_above_hull_meV_per_atom": 23, "magnetic_order": "antiferromagnetic"}, "notes_on_the_results": {"notes": ["Where the edges lie is less sure than the gap, since other valleys may come close.", "In HSE06, by the DFT code, at the same positions and without spin–orbit coupling, the layer's gap is 1.87 eV. The crystal's gap in HSE06 is 1.87 eV."]}, "run_times": {"this_property": ["r²SCAN+rVV10 single point, 4 runs (9 atoms, spin-polarised): from 23 s (81 k-points, cell with vacuum) to 62 s (243 k-points) on 4 vCPUs (AMD EPYC), summing to 2.5 min.", "r²SCAN+rVV10 single point (9 atoms, 243 k-points, spin-polarised): 30 s on 16 vCPUs (AMD EPYC).", "r²SCAN+rVV10 relaxation in a fixed cell, 2 runs (9 atoms, 81 k-points, spin-polarised, cell with vacuum): 10 s (2 steps) and 12 s (5 steps) on 16 vCPUs (AMD EPYC).", "r²SCAN+rVV10 single point with band energies, 2 runs (9 atoms, 81 k-points, spin-polarised, cell with vacuum): 15 s (bands at 30 k-points) and 24 s (bands at 53 k-points) on 16 vCPUs (AMD EPYC).", "HSE06 single point with band energies, 2 runs (9 atoms, 36 k-points, bands at 4 k-points, spin-polarised): 44 s and 78 s (cell with vacuum) on 16 vCPUs (AMD EPYC).", "Together these used 67 vCPU-minutes."]}}